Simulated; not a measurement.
{"material": "amorphous SiO₂/largely crystalline HfO₂ with an oxide layer of 50% Ce and 50% Ga", "family": "dipole layers between amorphous silica and largely crystalline hafnia", "design": {"dopant": "Ce", "codopant": "Ga", "share": 50}, "added_cations_1e14_per_cm2": {"Ce": 3.63, "Ga": 3.63}, "method": "Learned potentials made this structure. NEP89 quenched the two films, and PET-MAD relaxed them, and then, with every mass set to 25 u, melted the middle of the stack at 5000 K, held it at 3200 K for 4.5 ps, cooled it to 1400 K in 9 ps and then to 100 K, and relaxed it. r²SCAN at 500 eV (PAW, Γ point, dipole correction) then relaxed it for up to 12 steps, towards 0.12 eV/Å. Atoms tagged 0 stayed where the potentials put them, and those tagged 2 moved as one body. The undoped stacks' and crystalline oxides' values were calculated beforehand in the DFT code, with the same PAW files. A threshold shift is the vacuum step of a blank, which is the same stack with a layer of HfO₂, less this stack's.", "check_against_measurements": "This method missed its check: for six elements, differences between mean shifts were 0.32 V off, where 0.25 was allowed and predicting no change gives 0.44. That supports a large change's direction, and not its size. The other quantities are unchecked. No measured shift was compared for Ce. No measured shift was compared for Ga.", "limits": "There is no silicon channel, gate metal or fixed charge, and the layer was put at the interface by hand. The potentials have no explicit long-range electrostatics. PET-MAD's energies favour large dipoles more than r²SCAN's do, so it probably exaggerates differences between layers. The slab's free faces can set its gap. The melt's height is fixed by an assumed volume for each oxide, which the added thickness mostly repeats.", "note": "This is one small glass. Its step scatters from glass to glass by 0.6 to 1.2 V, depending on the layer, so only the mean of many is a prediction. A state's shares are as the DFT code divides it among the atoms, and another division would give other shares.", "zero_of_the_shifts": "The blank only adds HfO₂ to HfO₂, which should shift nothing, yet its vacuum step lies 0.26 ± 0.05 V from that of the stack with no layer, for an unknown cause. So the zero of these shifts is unsure by about that much, and those from the blank were mostly more negative than the measured ones. This layer's mean shift is negative from the blank and positive from the stack with no layer, so the calculation doesn't show which way it moves a threshold.", "threshold_shift_of_all_cells_V": {"mean": -0.253, "standard_error": 0.059, "cells": 126, "mean_from_the_stack_with_no_layer": 0.024}, "r2SCAN": {"vacuum_step_hafnia_less_silica_eV": -0.175, "slab_gap_eV": 1.134, "highest_filled_state_shares": {"Si": 0.0, "O": 0.92, "Hf": 0.03, "Ce": 0.03, "Ga": 0.02}, "lowest_empty_state_shares": {"Si": 0.0, "O": 0.03, "Hf": 0.0, "Ce": 0.97, "Ga": 0.0}, "threshold_shift_V": -1.441, "largest_force_left_eV_per_angstrom": 0.125, "dopants": {"Ce": {"effective_coordination_number": 4.87, "oxygen_bond_angstrom": 2.21, "share_of_its_oxygens_on_Si": 0.29, "share_of_its_oxygens_on_Hf": 0.47}, "Ga": {"effective_coordination_number": 4.06, "oxygen_bond_angstrom": 1.865, "share_of_its_oxygens_on_Si": 0.07, "share_of_its_oxygens_on_Hf": 0.73}}, "Si_O_Si_bridges": 45, "oxygens_on_one_Si": 6, "O_O_bonds": 0}, "structure_from_the_learned_potentials": {"cell_angstrom": [10.5, 10.5, 29.0], "elements": "Si O Si O O O O O O Si O O O O Si Si O Si O Si O O O O Si O Si Si O O Si O O Si Si Si O O O Si O Si O O O Si Si Si Si O O O O O O O O O O O Si Si O O Si O O Si O O O O Hf O O O O O O O O O O O Hf Hf Hf O Hf O O O O O Hf Hf O O Hf O Hf O O O Hf O O O O Hf Hf O O Hf O O O O Hf Hf O O Hf Hf O O Hf O O Hf O O O Hf Hf O O O Hf O Hf O Hf O O O Ce O O Ce O O O O Ga Ga O O O O Ga O O Ce Ce Ga", "tags": "1110101011001010111000011000011000001001101011011110011011100010000111001111212221121112122211122121222212112221222121112112111221111221122122221111111111111111111111", "positions_angstrom": [[6.145, 0.423, 12.789], [10.421, 1.029, 10.282], [0.562, 8.584, 11.235], [9.895, 1.526, 6.077], [9.166, 3.23, 18.143], [2.95, 8.216, 5.355], [7.649, 0.58, 13.372], [3.954, 6.67, 8.78], [8.991, 8.406, 17.832], [1.932, 3.412, 12.617], [7.539, 0.433, 5.309], [5.524, 9.154, 5.28], [1.299, 7.158, 11.628], [8.316, 4.594, 7.721], [6.809, 8.913, 10.591], [4.426, 3.384, 8.603], [8.297, 3.688, 13.787], [6.966, 5.268, 8.405], [2.105, 1.907, 10.42], [0.412, 2.685, 6.62], [1.203, 8.597, 7.266], [1.874, 0.763, 8.245], [1.94, 2.366, 6.204], [6.373, 6.74, 7.889], [8.209, 6.155, 11.029], [10.326, 4.081, 6.055], [7.068, 9.426, 5.75], [8.041, 10.284, 8.35], [0.317, 2.795, 8.249], [6.333, 9.433, 12.042], [1.153, 0.974, 11.415], [9.375, 7.399, 7.301], [2.1, 6.208, 6.849], [9.219, 7.242, 5.683], [4.06, 9.236, 6.01], [2.875, 1.327, 7.055], [9.836, 8.826, 12.244], [3.12, 4.274, 8.275], [8.546, 5.795, 5.358], [7.058, 4.662, 13.422], [7.118, 1.694, 15.918], [1.636, 7.568, 6.077], [5.541, 8.429, 9.768], [5.764, 4.244, 8.25], [7.307, 5.352, 9.984], [4.905, 2.985, 11.748], [8.265, 1.59, 6.186], [5.109, 7.71, 8.397], [0.883, 5.792, 10.818], [4.594, 3.217, 10.191], [7.578, 10.132, 9.863], [0.289, 7.352, 5.15], [3.415, 0.221, 6.011], [9.755, 5.748, 10.867], [1.529, 9.898, 11.528], [9.588, 9.929, 8.014], [7.779, 5.913, 12.578], [5.673, 1.559, 11.765], [7.877, 7.727, 10.808], [7.849, 1.303, 7.764], [10.303, 8.498, 8.064], [2.657, 5.803, 8.324], [1.399, 5.942, 9.305], [7.112, 9.356, 7.382], [8.732, 4.411, 6.177], [4.313, 8.902, 7.561], [8.168, 8.371, 5.149], [0.988, 1.696, 9.212], [4.977, 0.232, 13.856], [0.108, 8.351, 9.671], [4.19, 2.051, 7.7], [7.878, 3.098, 5.684], [5.785, 6.696, 16.019], [6.5, 5.391, 14.748], [0.728, 5.998, 20.185], [0.655, 3.139, 19.862], [0.745, 4.247, 23.85], [6.466, 6.214, 17.857], [4.246, 4.247, 23.85], [0.746, 9.496, 23.851], [9.498, 1.838, 21.841], [4.268, 0.719, 20.198], [5.914, 4.049, 12.452], [7.746, 9.495, 23.85], [7.737, 9.848, 18.594], [2.616, 7.169, 19.746], [7.729, 4.607, 18.676], [4.247, 9.495, 23.85], [4.049, 4.169, 17.812], [5.997, 9.813, 22.031], [5.995, 1.84, 21.841], [9.497, 9.812, 22.03], [6.017, 8.761, 18.174], [6.523, 8.441, 15.099], [9.558, 7.277, 19.657], [2.496, 8.345, 23.421], [4.243, 7.055, 23.788], [2.43, 5.803, 18.201], [9.497, 3.096, 23.423], [2.272, 3.127, 17.911], [4.247, 5.68, 22.32], [7.748, 4.246, 23.851], [7.749, 7.054, 23.791], [4.248, 1.806, 23.798], [2.518, 7.153, 16.507], [2.496, 4.564, 22.032], [6.033, 3.631, 18.238], [4.482, 10.431, 16.515], [9.497, 4.56, 22.028], [5.997, 3.095, 23.424], [9.497, 8.344, 23.422], [0.787, 8.403, 19.47], [0.746, 7.054, 23.795], [4.248, 0.433, 22.325], [2.491, 7.091, 21.837], [4.348, 5.975, 20.083], [0.747, 1.805, 23.796], [7.765, 0.652, 20.174], [5.908, 2.214, 19.797], [4.288, 9.9, 18.595], [2.498, 1.843, 21.842], [10.124, 3.463, 15.77], [9.467, 1.935, 19.724], [2.496, 3.097, 23.425], [0.684, 0.655, 20.215], [3.222, 8.199, 18.02], [2.37, 1.958, 19.683], [5.998, 4.563, 22.032], [5.997, 7.088, 21.839], [5.972, 7.309, 19.709], [1.534, 4.278, 13.885], [2.421, 0.352, 18.382], [7.673, 5.937, 20.205], [7.748, 0.43, 22.323], [0.746, 5.682, 22.321], [7.7, 3.194, 20.149], [7.806, 8.463, 20.027], [7.747, 1.804, 23.793], [0.748, 0.433, 22.324], [3.995, 7.845, 15.244], [7.749, 5.68, 22.321], [9.5, 7.088, 21.839], [5.996, 8.345, 23.421], [2.498, 9.816, 22.033], [4.308, 8.514, 20.14], [3.506, 3.048, 12.554], [0.587, 4.469, 18.071], [1.065, 1.953, 12.711], [1.096, 8.763, 16.711], [8.285, 8.769, 13.7], [9.291, 9.982, 15.222], [4.12, 5.714, 16.43], [9.37, 5.847, 18.217], [9.597, 0.425, 18.208], [4.884, 9.422, 15.078], [0.779, 9.96, 18.458], [0.933, 5.95, 16.084], [6.033, 0.855, 18.276], [1.462, 4.396, 11.377], [4.079, 3.16, 19.698], [5.408, 1.535, 16.536], [4.369, 2.943, 16.336], [9.31, 7.26, 14.929], [10.211, 5.116, 14.576], [8.865, 1.739, 15.055], [9.882, 8.476, 16.238]]}, "structure_after_r2SCAN": {"cell_angstrom": [10.5, 10.5, 29.0], "elements": "Si O Si O O O O O O Si O O O O Si Si O Si O Si O O O O Si O Si Si O O Si O O Si Si Si O O O Si O Si O O O Si Si Si Si O O O O O O O O O O O Si Si O O Si O O Si O O O O Hf O O O O O O O O O O O Hf Hf Hf O Hf O O O O O Hf Hf O O Hf O Hf O O O Hf O O O O Hf Hf O O Hf O O O O Hf Hf O O Hf Hf O O Hf O O Hf O O O Hf Hf O O O Hf O Hf O Hf O O O Ce O O Ce O O O O Ga Ga O O O O Ga O O Ce Ce Ga", "tags": "1110101011001010111000011000011000001001101011011110011011100010000111001111212221121112122211122121222212112221222121112112111221111221122122221111111111111111111111", "positions_angstrom": [[5.964, 0.326, 12.938], [10.376, 1.057, 10.261], [0.43, 8.587, 11.286], [9.895, 1.526, 6.077], [8.74, 2.628, 18.013], [2.95, 8.216, 5.355], [7.412, 0.463, 13.656], [3.954, 6.67, 8.78], [8.625, 7.893, 17.885], [1.836, 3.452, 12.616], [7.539, 0.433, 5.309], [5.524, 9.154, 5.28], [1.25, 7.189, 11.625], [8.316, 4.594, 7.721], [6.789, 8.878, 10.641], [4.426, 3.384, 8.603], [8.019, 3.572, 14.186], [6.973, 5.254, 8.442], [2.087, 1.863, 10.426], [0.412, 2.685, 6.62], [1.203, 8.597, 7.266], [1.874, 0.763, 8.245], [1.94, 2.366, 6.204], [6.393, 6.742, 7.947], [8.154, 6.051, 11.132], [10.326, 4.081, 6.055], [7.068, 9.426, 5.75], [8.041, 10.284, 8.35], [0.317, 2.795, 8.249], [6.293, 9.429, 12.067], [1.08, 0.99, 11.421], [9.375, 7.399, 7.301], [2.1, 6.208, 6.849], [9.219, 7.242, 5.683], [4.06, 9.236, 6.01], [2.875, 1.327, 7.055], [9.694, 8.76, 12.297], [3.12, 4.274, 8.275], [8.546, 5.795, 5.358], [6.89, 4.578, 13.588], [6.709, 1.397, 16.133], [1.636, 7.568, 6.077], [5.519, 8.452, 9.782], [5.764, 4.244, 8.25], [7.307, 5.267, 10.022], [4.819, 2.95, 11.788], [8.265, 1.59, 6.186], [5.11, 7.714, 8.418], [0.847, 5.824, 10.816], [4.602, 3.163, 10.2], [7.622, 10.032, 9.87], [0.289, 7.352, 5.15], [3.415, 0.221, 6.011], [9.72, 5.765, 10.895], [1.386, 9.909, 11.592], [9.588, 9.929, 8.014], [7.811, 5.653, 12.672], [5.518, 1.498, 11.935], [7.726, 7.609, 10.98], [7.849, 1.303, 7.764], [10.303, 8.498, 8.064], [2.657, 5.803, 8.324], [1.396, 5.966, 9.306], [7.112, 9.356, 7.382], [8.732, 4.411, 6.177], [4.313, 8.902, 7.561], [8.168, 8.371, 5.149], [0.978, 1.687, 9.212], [4.716, -0.038, 13.869], [0.031, 8.354, 9.689], [4.19, 2.051, 7.7], [7.878, 3.098, 5.684], [5.547, 6.564, 16.269], [6.255, 5.406, 14.81], [0.398, 5.51, 20.273], [0.248, 2.637, 19.862], [0.404, 3.732, 23.944], [6.224, 5.712, 17.993], [3.906, 3.732, 23.944], [0.405, 8.981, 23.945], [9.157, 1.323, 21.935], [3.942, 0.226, 20.292], [5.831, 4.001, 12.507], [7.405, 8.98, 23.944], [7.369, 9.339, 18.657], [2.232, 6.696, 19.841], [7.413, 4.098, 18.76], [3.907, 8.981, 23.944], [3.748, 3.865, 18.044], [5.656, 9.298, 22.125], [5.654, 1.325, 21.935], [9.157, 9.298, 22.124], [5.644, 8.198, 18.08], [6.302, 8.282, 15.187], [9.212, 6.755, 19.752], [2.155, 7.83, 23.515], [3.902, 6.541, 23.882], [2.055, 5.401, 18.246], [9.156, 2.581, 23.517], [2.005, 2.748, 18.074], [3.906, 5.166, 22.414], [7.408, 3.731, 23.945], [7.408, 6.539, 23.885], [3.907, 1.291, 23.892], [2.257, 6.807, 16.602], [2.155, 4.05, 22.126], [5.688, 3.161, 18.424], [4.097, 10.113, 16.583], [9.156, 4.045, 22.122], [5.656, 2.58, 23.518], [9.156, 7.83, 23.516], [0.417, 7.925, 19.589], [0.406, 6.539, 23.889], [3.907, -0.081, 22.419], [2.15, 6.576, 21.931], [3.996, 5.456, 20.074], [0.406, 1.29, 23.89], [7.419, 0.129, 20.253], [5.578, 1.714, 19.92], [3.944, 9.453, 18.671], [2.158, 1.328, 21.936], [10.086, 3.169, 15.847], [9.109, 1.42, 19.794], [2.156, 2.582, 23.519], [0.334, 0.154, 20.293], [2.798, 7.817, 18.175], [2.034, 1.524, 19.796], [5.657, 4.048, 22.126], [5.657, 6.574, 21.933], [5.638, 6.79, 19.794], [1.351, 4.326, 13.858], [2.101, -0.063, 18.492], [7.368, 5.422, 20.307], [7.407, -0.084, 22.417], [0.405, 5.168, 22.415], [7.436, 2.682, 20.22], [7.421, 7.96, 20.071], [7.406, 1.289, 23.887], [0.407, -0.082, 22.418], [3.751, 7.584, 15.403], [7.408, 5.165, 22.415], [9.159, 6.573, 21.933], [5.656, 7.831, 23.515], [2.157, 9.302, 22.127], [4.041, 8.032, 20.196], [3.409, 3.102, 12.564], [0.278, 3.991, 18.07], [0.983, 2.001, 12.683], [0.784, 8.45, 16.858], [8.1, 8.736, 13.818], [9.03, 9.778, 15.454], [3.92, 5.494, 16.68], [9.06, 5.316, 18.311], [9.224, -0.082, 18.283], [4.626, 9.172, 15.125], [0.476, 9.496, 18.58], [0.591, 5.725, 16.15], [5.686, 0.354, 18.385], [1.425, 4.419, 11.348], [3.754, 2.683, 19.861], [4.989, 1.22, 16.706], [4.052, 2.697, 16.5], [9.1, 7.087, 14.913], [9.947, 4.925, 14.63], [8.588, 1.593, 15.681], [9.587, 8.175, 16.353]]}, "run_times": ["melt and quench of 2 cells with the learned potential PET-MAD, 64 runs (166 atoms): 2,570 to 5,156 s each on 4 vCPUs (AMD EPYC, Intel Xeon).", "r²SCAN relaxation, 128 runs (166 atoms): 388 to 4,850 s each on 16 vCPUs (AMD EPYC, Intel Xeon).", "HSE06 single point, 4 runs (166 atoms): 879 to 1,239 s each on 16 vCPUs (AMD EPYC, Intel Xeon)."]}